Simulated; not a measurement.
{"formula": "CuAsF6", "space_group": "Fm-3m", "property": "electric field gradients and quadrupole couplings", "method": {"name": "r²SCAN", "program": "dft", "known_error": "In our tests on 74 crystals, 83 quadrupole couplings of various elements lay typically 10% from the measured ones, and within 25% four times in five, though small ones can be far off."}, "notes": ["The gradients are for atoms at rest. Vzz is the tensor's principal value of largest size.", "The remaining notes are on the crystal's structure and ground state.", "r²SCAN puts Cu's and Ag's filled d levels too high, so such a compound's gap is typically 1 to 2 eV too narrow, and can close."], "values": {"sites": {"Cu": {"Vzz_1e21_V_per_m2": 0.0}, "As": {"Vzz_1e21_V_per_m2": 0.0}, "F": {"Vzz_1e21_V_per_m2": 21.8, "asymmetry": 0.0, "Vzz_axis": "along ⟨100⟩ (towards a neighbouring As)"}}}, "structure": {"cell": {"a": 7.781}, "sites": [["Cu", "4a", 0, 0, 0], ["As", "4b", 0.5, 0.5, 0.5], ["F", "24e", 0.2717, 0, 0]], "relaxed_in": "r²SCAN", "starting_structure": "a calculated one from the Alexandria database"}, "ground_state": {"method": "r²SCAN", "program": "dft", "energy_above_hull_meV_per_atom": 104, "magnetic_order": "none"}, "notes_on_the_results": {"notes": ["Among the atoms of F, Vzz lies along 3 different directions.", "By Löwdin's projections, F's p orbital along the axis of Vzz holds 1.68 electrons, and the two across it 1.96 each on average. These counts move charge from anions to cations, so they compare only between sites with like neighbours, and to about 0.03 electron. In our tests such counts followed large changes of a gradient, but not always those of about 10%."]}, "run_times": {"this_property": ["r²SCAN single point with electric field gradients, 2 runs (8 atoms): 13 s (12×12×12 k-mesh) and 14 s (15×15×15 k-mesh) on 4 vCPUs (AMD EPYC).", "r²SCAN single point (8 atoms, 9×9×9 k-mesh): 10 s on 4 vCPUs (AMD EPYC).", "Together these used 2.5 vCPU-minutes."]}}